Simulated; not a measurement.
{"formula": "CaWSbO6", "space_group": "C2/c", "property": "magnetic ground state among collinear orders", "method": {"name": "r²SCAN+U (U = 3 eV on W)", "program": "dft", "known_error": "On oxides and halides with a U in our tests, it told rightly whether a magnet has a net moment or is an antiferromagnet in 158 of 184, missed measured ordered moments by 0.3 μB on average, and gave an order to 10 of 11 that really have none. Its competing phases and elements may have used any of our builds. Put on one zero, their energies agreed within 0.13 meV per atom in nine of ten, but about one magnetic run in fifty ended in another state."}, "notes": ["The moments are spins alone, and a site's is that within a sphere whose radius is about 0.4 of its atom's shortest bond. That holds only a third to three quarters of a 4d or 5d ion's spin.", "The values with spin–orbit coupling rest on a further run, with no atom moved and the spins started along c. All the others leave it out.", "The gap in r²SCAN+U may be too narrow, but a U on Mo or W can also open a gap in a crystal that is really a metal.", "The magnetic orders were compared without spin–orbit coupling, which is strong on W, and can change which is lowest.", "A U can give moments to a compound with one d electron that really has none, as it does the metal SrVO₃, and VO₂, whose ions really pair.", "With a U, an order of the d orbitals can distort a crystal far more than it really does."], "caution": "Some of these results are doubtful; see the notes after them.", "values": {"magnetic_order": "antiferromagnetic", "kind_of_order_is_decided_in_this_method": true, "net_moment_μB_per_formula_unit": 0.0, "site_moments_μB": {"W": [0.43, -0.43]}, "with_spin_orbit": {"sizes_of_spin_moments_μB": {"W": 0.41}}, "without_it_on_the_same_k_points": {"sizes_of_spin_moments_μB": {"W": 0.43}}, "list_of_orders": [{"order": "the ground state's order (spins opposed in 2/3 of the W–W pairs at 5.31 Å and 1/3 at 5.81 Å)", "energy_meV_per_magnetic_atom": -12.8}, {"order": "spins opposed in 2/3 of the W–W pairs at 5.31 Å and half at 5.81 Å", "energy_meV_per_magnetic_atom": -12.8}, {"order": "spins opposed in 2/3 of the W–W pairs at 5.31 Å and 2/3 at 5.81 Å", "energy_meV_per_magnetic_atom": -12.8}, {"order": "parallel spins", "energy_meV_per_magnetic_atom": 0}]}, "structure": {"cell": {"a": 5.225, "b": 9.323, "c": 9.883, "beta": 90.68}, "sites": [["Ca", "4a", 0, 0, 0], ["W", "4e", 0, 0.3355, 0.25], ["Sb", "4e", 0, 0.662, 0.25], ["O", "8f", 0.1256, 0.4966, 0.1405], ["O", "8f", 0.1848, 0.1818, 0.1416], ["O", "8f", 0.1886, 0.1883, 0.6435]], "relaxed_in": "r²SCAN+U (U = 3 eV on W)", "starting_structure": "a calculated one from the Alexandria database"}, "ground_state": {"method": "r²SCAN+U", "program": "dft", "energy_above_hull_meV_per_atom": 125}, "notes_on_the_results": {"notes": ["By their coarse meshes of k-points, the list's energies can be several meV off.", "The crystal's relaxation began in space group P-31c with 18 atoms in the primitive cell, and didn't keep that symmetry.", "Spins are parallel out to 5.23 Å, and opposed in all of the W–W pairs at 5.34 Å and in none at 5.79 Å. The spins form alternating (1 0 −1) layers, 2.3 Å apart.", "This is the lowest state found from seven collinear starts. The list's distances and energies, per W, are from rougher runs with fewer k-points, on the structure relaxed from parallel spins. With the two compared states relaxed and with the full k-points, this state lies 17.8 meV per W below parallel spins. The list leaves out further states, from +0.1 up.", "The electrons with a U may settle in several states, and this is the lowest that a search found in this cell. The orbitals with a U have less symmetry than the starting structure, and the atoms were free to follow."]}}